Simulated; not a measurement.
{"formula": "CsIF2", "space_group": "P6_3/mmc", "property": "refractive index and optical absorption", "method": {"name": "r²SCAN by independent particles, moved to HSE06's gap, without excitons, local fields, phonons or spin–orbit coupling", "program": "dft", "known_error": "In our tests on 54 crystals with direct gaps over 1.2 eV, it missed the refractive index measured below the gap by 3% on average, while Abbe numbers were about a quarter too high, and absorption near the edge was often only half the measured."}, "notes": ["Local fields, which are strong in a molecule or a molecular ion, would lower the index most along its bonds, and can halve the birefringence. If p, d or f levels of I form a band edge, spin–orbit coupling mixes them, which can brighten a weak or forbidden transition, though not one that parity forbids, and can shrink the spread between polarisations.", "The onsets share the error of HSE06's gap. In our tests on 150 semiconductors to which it gave 1 to 4 eV, HSE06 missed the measured gap by 0.3 eV on average, and was up to about 1 eV too narrow in ionic ones.", "The remaining notes are on the crystal's structure and ground state.", "The gap of a halide in r²SCAN is typically 25 to 35% too narrow, by our tests.", "With spin–orbit coupling a gap in r²SCAN is usually too narrow, so it needn't be nearer the real one than the gap without."], "caution": "Some of these results are doubtful; see the notes after them.", "structure": {"cell": {"a": 4.981, "c": 12.269}, "sites": [["Cs", "2a", 0, 0, 0], ["I", "2c", "1/3", "2/3", 0.25], ["F", "4f", "1/3", "2/3", 0.0785]], "relaxed_in": "r²SCAN", "starting_structure": "a calculated one from the Alexandria database"}, "values": {"refractive_index_at_long_wavelengths": 1.57, "electronic_permittivity": 2.48, "refractive_index_at_589_nm": 1.6, "refractive_index_at_589_nm_by_polarisation": {"across c": 1.52, "along c": 1.74}, "birefringence_at_long_wavelengths": 0.204, "birefringence_at_589_nm": 0.22, "abbe_number": 37, "onset_of_direct_absorption_at_1_per_μm_eV": 6.05, "onset_above_band_gap_eV": 2.12, "onset_of_direct_absorption_at_10_per_μm_eV": 6.75, "direct_absorption_at_589_nm_per_μm": 0, "efficiency_of_an_ideal_solar_cell_0.5_μm_thick_by_direct_absorption_percent": 0.0}, "ground_state": {"method": "r²SCAN", "program": "dft", "energy_above_hull_meV_per_atom": 0, "magnetic_order": "none"}, "notes_on_the_results": {"notes": ["Every transition is moved up by 0.93 eV, which makes the least direct gap 3.93 eV, as in HSE06. That is also its band gap.", "The transition across r²SCAN's least direct gap, at Γ, is forbidden or nearly so: its Kane energy 2|p|²/m is under 0.01 eV. The first transition at that point whose mean Kane energy is 1 eV or more lies 2.08 eV higher.", "Direct absorption that is under 1 per μm, but can still matter in a thick piece, begins at the least direct gap of 3.93 eV.", "Some polarisation reaches 1 per μm at 6.03 eV, and at 6.70 eV all of them do, a spread of 0.67 eV. By axis, it is first reached at 6.03 eV across c and 6.70 eV along c.", "Up to 11 eV, the mean ε₂, smoothed by 0.1 eV, has peaks of 11 at 7.4 eV and 1.9 at 8.5 eV.", "Spin–orbit coupling, which is left out, narrows the least direct gap by 0.29 eV, and may move the onsets by as much."]}, "run_times": {"this_property": ["HSE06 single point with band energies (8 atoms, 50 k-points, bands at 4 k-points): 24 s on 16 vCPUs (Intel Xeon).", "r²SCAN single point with independent-particle optics (8 atoms, 108 k-points, 86 bands, k·p interpolation between the k-points): 40 s on 4 vCPUs (AMD EPYC).", "r²SCAN single point with independent-particle optics (8 atoms, 108 k-points, 1 k-point for the optics, 20 empty bands): 8 s on 4 vCPUs (AMD EPYC).", "Together these used 9.6 vCPU-minutes."]}}